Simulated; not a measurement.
{"series": "On fluorinated β-Ga₂O₃(010), with 11.6 F per nm², a compound of Si hands one Cl to one Ga atom, and leaves with one of the surface's halogen atoms", "what_changes": "the ligands that stay", "about": "These values are gathered from the members' own records, and the series may have further members that aren't given here. A pair of members is compared in the methods that have both. The methods disagree on it if two put it in opposite orders, each by more than any stated margin, and it's otherwise too close to tell if one is within that margin. Signs are counted likewise. A percentage is null where the mean size is within the margin. Agreement between methods doesn't show that they're right.", "quantities": [{"quantity": "the barrier from the lowest earlier minimum on the surface to the saddle, in eV", "methods_and_checks": ["A model of a step in thermal atomic layer etching. Materials and reagents are varied systematically, so this pair needn't be a known or workable etch. A star marks what is bound to the surface. Each gas is the one written molecule, though some would condense or form dimers, as those of Al and Ga do strongly. Plane-wave PAW DFT on slabs in the DFT code, with no zero-point terms. A learned potential proposed the structures, r²SCAN+rVV10 converged them, and any other method is a single point on those. This sort missed our check against the temperatures at which chlorosilanes begin to exchange Cl for F on fluoride powders, which tests only an order. Over 14 cases, the path's highest point over the free reagent in r²SCAN+rVV10 put 16 of 22 like pairs (73%) in the measured order, where the mark was 75% and chance gives 50%. No other reagent or sort of surface was tested. Si(CH₃)₄, which doesn't react, lay above SiCl₄ on 5 of the 5 fluorides that have both values, where the mark was 5 of 6. No single step's measured barrier was found. RPBE has no dispersion term, so can put a state that dispersion binds, as it does a large adsorbed molecule, far too high. The methods' agreement is therefore also counted without it. A search with twice the effort and another seed led DFT to a highest saddle or a product over 0.1 eV lower in 8 of 28 repeated cases (by up to 1.19 eV), and to another sort of outcome in 3. On bare oxides alone, it found a lower one in 4 of 7. "], "members": [{"member": "SiCl(CH₃)₃", "note": "F* + SiCl(CH₃)₃ → Cl* + SiF(CH₃)₃. Si goes to a terminal F that isn't bonded to that Ga atom. Once the gas had left, the ligand moved to another atom. It's on the prepared surface, which can rebuild to a lower form. Its own record lists a doubt.", "r²SCAN+rVV10": 0.49, "HSE06-D3(BJ)": 0.5, "rev-vdW-DF2": 0.47, "RPBE": 0.56, "ωB97M-V": 0.46}, {"member": "SiCl₂(CH₃)₂", "note": "F* + SiCl₂(CH₃)₂ → Cl* + SiFCl(CH₃)₂. Si goes to a terminal F that isn't bonded to that Ga atom. Once the gas had left, the ligand moved to another atom. It's on the prepared surface, which can rebuild to a lower form. Its own record lists a doubt.", "r²SCAN+rVV10": 0.17, "HSE06-D3(BJ)": 0.17, "rev-vdW-DF2": 0.2, "RPBE": 0.46, "ωB97M-V": 0.14}, {"member": "SiCl₄", "note": "F* + SiCl₄ → Cl* + SiFCl₃. Si goes to a terminal F that isn't bonded to that Ga atom. The Si–F bond forms before the path's start. A rough scan in DFT found no higher saddle on the way into that adduct. Once the gas had left, the ligand moved to another atom. It's on the prepared surface, which can rebuild to a lower form. Its own record lists a doubt.", "r²SCAN+rVV10": 0.41, "HSE06-D3(BJ)": 0.42, "rev-vdW-DF2": 0.38, "RPBE": 0.4, "ωB97M-V": 0.39}, {"member": "SiF₃Cl", "note": "F* + SiF₃Cl → Cl* + SiF₄. Si goes to a terminal F that isn't bonded to that Ga atom. The Si–F bond forms before the path's start. A rough scan in DFT found no higher saddle on the way into that adduct. Once the gas had left, the ligand moved to another atom. It's on the prepared surface, which can rebuild to a lower form. Its own record lists a doubt. It counts from the gas bound at another site.", "r²SCAN+rVV10": 0.47, "HSE06-D3(BJ)": 0.48, "rev-vdW-DF2": 0.45, "RPBE": 0.52, "ωB97M-V": 0.48}, {"member": "SiHCl(CH₃)₂", "note": "F* + SiHCl(CH₃)₂ → Cl* + SiHF(CH₃)₂. Si goes to a terminal F that isn't bonded to that Ga atom. Once the gas had left, the ligand moved to another atom. It's on the prepared surface, which can rebuild to a lower form. Its own record lists a doubt.", "r²SCAN+rVV10": 0.54, "HSE06-D3(BJ)": 0.64, "rev-vdW-DF2": 0.61, "RPBE": 0.98, "ωB97M-V": 0.53}, {"member": "SiH₂Cl₂", "note": "F* + SiH₂Cl₂ → Cl* + SiH₂FCl. Si goes to a terminal F that isn't bonded to that Ga atom. The Si–F bond forms before the path's start. Any barrier on the way into that adduct is unknown. Once the gas had left, the ligand moved to another atom. It's on the prepared surface, which can rebuild to a lower form. Its own record lists a doubt.", "r²SCAN+rVV10": 0.1, "HSE06-D3(BJ)": 0.07, "rev-vdW-DF2": 0.07, "RPBE": -0.03, "ωB97M-V": 0.06}], "agreement": {"margin": 0.03, "all methods but RPBE": {"on_each_member's_sign": {"agree": 6, "disagree": 0}, "on_each_pair's_order": {"agree": 14, "disagree": 0, "too_close_to_tell": 1}}, "all methods": {"on_each_member's_sign": {"agree": 5, "disagree": 0, "too_close_to_tell": 1}, "on_each_pair's_order": {"agree": 13, "disagree": 1, "too_close_to_tell": 1}}, "HSE06-D3(BJ) against r²SCAN+rVV10": {"on_each_member's_sign": {"agree": 6, "disagree": 0}, "on_each_pair's_order": {"agree": 14, "disagree": 0, "too_close_to_tell": 1}, "mean_difference": 0.0167, "mean_absolute_difference_as_percent_of_the_mean_size": 7.3, "mean_absolute_difference_in_changes_between_members_as_percent_of_their_mean_size": 21.1}, "rev-vdW-DF2 against r²SCAN+rVV10": {"on_each_member's_sign": {"agree": 6, "disagree": 0}, "on_each_pair's_order": {"agree": 14, "disagree": 0, "too_close_to_tell": 1}, "mean_difference": 0.0, "mean_absolute_difference_as_percent_of_the_mean_size": 9.2, "mean_absolute_difference_in_changes_between_members_as_percent_of_their_mean_size": 21.1}, "ωB97M-V against r²SCAN+rVV10": {"on_each_member's_sign": {"agree": 6, "disagree": 0}, "on_each_pair's_order": {"agree": 14, "disagree": 0, "too_close_to_tell": 1}, "mean_difference": -0.02, "mean_absolute_difference_as_percent_of_the_mean_size": 6.4, "mean_absolute_difference_in_changes_between_members_as_percent_of_their_mean_size": 9.9}, "RPBE against r²SCAN+rVV10": {"on_each_member's_sign": {"agree": 5, "disagree": 0, "too_close_to_tell": 1}, "on_each_pair's_order": {"agree": 13, "disagree": 1, "too_close_to_tell": 1}, "mean_difference": 0.118, "mean_absolute_difference_as_percent_of_the_mean_size": 45.4, "mean_absolute_difference_in_changes_between_members_as_percent_of_their_mean_size": 117.1}}}, {"quantity": "the largest rise on the whole way from the reactants to the products, any desorption included, in eV", "methods_and_checks": ["A model of a step in thermal atomic layer etching. Materials and reagents are varied systematically, so this pair needn't be a known or workable etch. A star marks what is bound to the surface. Each gas is the one written molecule, though some would condense or form dimers, as those of Al and Ga do strongly. Plane-wave PAW DFT on slabs in the DFT code, with no zero-point terms. A learned potential proposed the structures, r²SCAN+rVV10 converged them, and any other method is a single point on those. This sort missed our check against the temperatures at which chlorosilanes begin to exchange Cl for F on fluoride powders, which tests only an order. Over 14 cases, the path's highest point over the free reagent in r²SCAN+rVV10 put 16 of 22 like pairs (73%) in the measured order, where the mark was 75% and chance gives 50%. No other reagent or sort of surface was tested. Si(CH₃)₄, which doesn't react, lay above SiCl₄ on 5 of the 5 fluorides that have both values, where the mark was 5 of 6. No single step's measured barrier was found. RPBE has no dispersion term, so can put a state that dispersion binds, as it does a large adsorbed molecule, far too high. The methods' agreement is therefore also counted without it. A search with twice the effort and another seed led DFT to a highest saddle or a product over 0.1 eV lower in 8 of 28 repeated cases (by up to 1.19 eV), and to another sort of outcome in 3. On bare oxides alone, it found a lower one in 4 of 7. "], "members": [{"member": "SiCl(CH₃)₃", "note": "F* + SiCl(CH₃)₃ → Cl* + SiF(CH₃)₃. Si goes to a terminal F that isn't bonded to that Ga atom. Once the gas had left, the ligand moved to another atom. It's on the prepared surface, which can rebuild to a lower form. In r²SCAN+rVV10 it is the leaving molecule's desorption (with any later settling of the surface), after the exchange, from the most strongly bound state that a separate search found, into which no path was calculated. Along the path alone it's 0.64 eV. Its own record lists a doubt.", "r²SCAN+rVV10": 1.28, "HSE06-D3(BJ)": 1.17, "rev-vdW-DF2": 0.98, "RPBE": 0.77, "ωB97M-V": 1.26}, {"member": "SiCl₂(CH₃)₂", "note": "F* + SiCl₂(CH₃)₂ → Cl* + SiFCl(CH₃)₂. Si goes to a terminal F that isn't bonded to that Ga atom. Once the gas had left, the ligand moved to another atom. It's on the prepared surface, which can rebuild to a lower form. In r²SCAN+rVV10 it is the leaving molecule's desorption (with any later settling of the surface), after the exchange, from the most strongly bound state that a separate search found, into which no path was calculated. Along the path alone it's 0.42 eV. Its own record lists a doubt.", "r²SCAN+rVV10": 1.11, "HSE06-D3(BJ)": 1.01, "rev-vdW-DF2": 0.82, "RPBE": 0.73, "ωB97M-V": 1.09}, {"member": "SiCl₄", "note": "F* + SiCl₄ → Cl* + SiFCl₃. Si goes to a terminal F that isn't bonded to that Ga atom. The Si–F bond forms before the path's start. A rough scan in DFT found no higher saddle on the way into that adduct. Once the gas had left, the ligand moved to another atom. A rearrangement probably hides the desorption's cost, so it may be far too low. It's on the prepared surface, which can rebuild to a lower form. In r²SCAN+rVV10 it is the leaving molecule's desorption (with any later settling of the surface), after the exchange, from the most strongly bound state that a separate search found, into which no path was calculated. Along the path alone it's 0.41 eV. Its own record lists a doubt.", "r²SCAN+rVV10": 0.78, "HSE06-D3(BJ)": 0.71, "rev-vdW-DF2": 0.52, "RPBE": 1.08, "ωB97M-V": 0.77}, {"member": "SiF₃Cl", "note": "F* + SiF₃Cl → Cl* + SiF₄. Si goes to a terminal F that isn't bonded to that Ga atom. The Si–F bond forms before the path's start. A rough scan in DFT found no higher saddle on the way into that adduct. Once the gas had left, the ligand moved to another atom. It's on the prepared surface, which can rebuild to a lower form. In r²SCAN+rVV10 it is the leaving molecule's desorption (with any later settling of the surface), after the exchange, from the most strongly bound state that a separate search found, into which no path was calculated. Along the path alone it's 0.47 eV. Its own record lists a doubt.", "r²SCAN+rVV10": 0.75, "HSE06-D3(BJ)": 0.52, "rev-vdW-DF2": 0.45, "RPBE": 0.96, "ωB97M-V": 0.67}, {"member": "SiHCl(CH₃)₂", "note": "F* + SiHCl(CH₃)₂ → Cl* + SiHF(CH₃)₂. Si goes to a terminal F that isn't bonded to that Ga atom. Once the gas had left, the ligand moved to another atom. A rearrangement probably hides the desorption's cost, so it may be far too low. It's on the prepared surface, which can rebuild to a lower form. In r²SCAN+rVV10 it is the leaving molecule's desorption (with any later settling of the surface), after the exchange, from the most strongly bound state that a separate search found, into which no path was calculated. Along the path alone it's 0.54 eV. Its own record lists a doubt.", "r²SCAN+rVV10": 1.21, "HSE06-D3(BJ)": 1.09, "rev-vdW-DF2": 0.92, "RPBE": 1.08, "ωB97M-V": 1.18}, {"member": "SiH₂Cl₂", "note": "F* + SiH₂Cl₂ → Cl* + SiH₂FCl. Si goes to a terminal F that isn't bonded to that Ga atom. The Si–F bond forms before the path's start. Any barrier on the way into that adduct is unknown. Once the gas had left, the ligand moved to another atom. It's on the prepared surface, which can rebuild to a lower form. In r²SCAN+rVV10 it is the leaving molecule's desorption (with any later settling of the surface), after the exchange, from the most strongly bound state that a separate search found, into which no path was calculated. Along the path alone it's 0.17 eV. Its own record lists a doubt.", "r²SCAN+rVV10": 0.96, "HSE06-D3(BJ)": 0.89, "rev-vdW-DF2": 0.71, "RPBE": 0.58, "ωB97M-V": 0.95}], "agreement": {"margin": 0.03, "all methods but RPBE": {"on_each_member's_sign": {"agree": 6, "disagree": 0}, "on_each_pair's_order": {"agree": 14, "disagree": 0, "too_close_to_tell": 1}}, "all methods": {"on_each_member's_sign": {"agree": 6, "disagree": 0}, "on_each_pair's_order": {"agree": 6, "disagree": 7, "too_close_to_tell": 2}}, "HSE06-D3(BJ) against r²SCAN+rVV10": {"on_each_member's_sign": {"agree": 6, "disagree": 0}, "on_each_pair's_order": {"agree": 14, "disagree": 0, "too_close_to_tell": 1}, "mean_difference": -0.117, "mean_absolute_difference_as_percent_of_the_mean_size": 11.5, "mean_absolute_difference_in_changes_between_members_as_percent_of_their_mean_size": 23.5}, "rev-vdW-DF2 against r²SCAN+rVV10": {"on_each_member's_sign": {"agree": 6, "disagree": 0}, "on_each_pair's_order": {"agree": 14, "disagree": 0, "too_close_to_tell": 1}, "mean_difference": -0.282, "mean_absolute_difference_as_percent_of_the_mean_size": 27.8, "mean_absolute_difference_in_changes_between_members_as_percent_of_their_mean_size": 9.0}, "ωB97M-V against r²SCAN+rVV10": {"on_each_member's_sign": {"agree": 6, "disagree": 0}, "on_each_pair's_order": {"agree": 14, "disagree": 0, "too_close_to_tell": 1}, "mean_difference": -0.0283, "mean_absolute_difference_as_percent_of_the_mean_size": 2.8, "mean_absolute_difference_in_changes_between_members_as_percent_of_their_mean_size": 10.0}, "RPBE against r²SCAN+rVV10": {"on_each_member's_sign": {"agree": 6, "disagree": 0}, "on_each_pair's_order": {"agree": 6, "disagree": 7, "too_close_to_tell": 2}, "mean_difference": -0.148, "mean_absolute_difference_as_percent_of_the_mean_size": 31.4, "mean_absolute_difference_in_changes_between_members_as_percent_of_their_mean_size": 148.4}}}, {"quantity": "the saddle's energy from the gas, in eV", "methods_and_checks": ["A model of a step in thermal atomic layer etching. Materials and reagents are varied systematically, so this pair needn't be a known or workable etch. A star marks what is bound to the surface. Each gas is the one written molecule, though some would condense or form dimers, as those of Al and Ga do strongly. Plane-wave PAW DFT on slabs in the DFT code, with no zero-point terms. A learned potential proposed the structures, r²SCAN+rVV10 converged them, and any other method is a single point on those. This sort missed our check against the temperatures at which chlorosilanes begin to exchange Cl for F on fluoride powders, which tests only an order. Over 14 cases, the path's highest point over the free reagent in r²SCAN+rVV10 put 16 of 22 like pairs (73%) in the measured order, where the mark was 75% and chance gives 50%. No other reagent or sort of surface was tested. Si(CH₃)₄, which doesn't react, lay above SiCl₄ on 5 of the 5 fluorides that have both values, where the mark was 5 of 6. No single step's measured barrier was found. RPBE has no dispersion term, so can put a state that dispersion binds, as it does a large adsorbed molecule, far too high. The methods' agreement is therefore also counted without it. A search with twice the effort and another seed led DFT to a highest saddle or a product over 0.1 eV lower in 8 of 28 repeated cases (by up to 1.19 eV), and to another sort of outcome in 3. On bare oxides alone, it found a lower one in 4 of 7. "], "members": [{"member": "SiCl(CH₃)₃", "note": "F* + SiCl(CH₃)₃ → Cl* + SiF(CH₃)₃. Si goes to a terminal F that isn't bonded to that Ga atom. Once the gas had left, the ligand moved to another atom. It's on the prepared surface, which can rebuild to a lower form. Its own record lists a doubt.", "r²SCAN+rVV10": -0.57, "HSE06-D3(BJ)": -0.49, "rev-vdW-DF2": -0.36, "RPBE": 0.77, "ωB97M-V": -0.56}, {"member": "SiCl₂(CH₃)₂", "note": "F* + SiCl₂(CH₃)₂ → Cl* + SiFCl(CH₃)₂. Si goes to a terminal F that isn't bonded to that Ga atom. Once the gas had left, the ligand moved to another atom. It's on the prepared surface, which can rebuild to a lower form. Its own record lists a doubt.", "r²SCAN+rVV10": -0.8, "HSE06-D3(BJ)": -0.74, "rev-vdW-DF2": -0.55, "RPBE": 0.73, "ωB97M-V": -0.8}, {"member": "SiCl₄", "note": "F* + SiCl₄ → Cl* + SiFCl₃. Si goes to a terminal F that isn't bonded to that Ga atom. The Si–F bond forms before the path's start. A rough scan in DFT found no higher saddle on the way into that adduct. Once the gas had left, the ligand moved to another atom. It's on the prepared surface, which can rebuild to a lower form. Its own record lists a doubt.", "r²SCAN+rVV10": -0.37, "HSE06-D3(BJ)": -0.31, "rev-vdW-DF2": -0.13, "RPBE": 1.08, "ωB97M-V": -0.33}, {"member": "SiF₃Cl", "note": "F* + SiF₃Cl → Cl* + SiF₄. Si goes to a terminal F that isn't bonded to that Ga atom. The Si–F bond forms before the path's start. A rough scan in DFT found no higher saddle on the way into that adduct. Once the gas had left, the ligand moved to another atom. It's on the prepared surface, which can rebuild to a lower form. Its own record lists a doubt.", "r²SCAN+rVV10": -0.47, "HSE06-D3(BJ)": -0.3, "rev-vdW-DF2": -0.12, "RPBE": 0.96, "ωB97M-V": -0.39}, {"member": "SiHCl(CH₃)₂", "note": "F* + SiHCl(CH₃)₂ → Cl* + SiHF(CH₃)₂. Si goes to a terminal F that isn't bonded to that Ga atom. Once the gas had left, the ligand moved to another atom. It's on the prepared surface, which can rebuild to a lower form. Its own record lists a doubt.", "r²SCAN+rVV10": -0.54, "HSE06-D3(BJ)": -0.42, "rev-vdW-DF2": -0.28, "RPBE": 1.08, "ωB97M-V": -0.54}, {"member": "SiH₂Cl₂", "note": "F* + SiH₂Cl₂ → Cl* + SiH₂FCl. Si goes to a terminal F that isn't bonded to that Ga atom. The Si–F bond forms before the path's start. Any barrier on the way into that adduct is unknown. Once the gas had left, the ligand moved to another atom. It's on the prepared surface, which can rebuild to a lower form. Its own record lists a doubt.", "r²SCAN+rVV10": -0.78, "HSE06-D3(BJ)": -0.73, "rev-vdW-DF2": -0.53, "RPBE": 0.55, "ωB97M-V": -0.76}], "agreement": {"margin": 0.03, "all methods but RPBE": {"on_each_member's_sign": {"agree": 6, "disagree": 0}, "on_each_pair's_order": {"agree": 12, "disagree": 0, "too_close_to_tell": 3}}, "all methods": {"on_each_member's_sign": {"agree": 0, "disagree": 6}, "on_each_pair's_order": {"agree": 10, "disagree": 2, "too_close_to_tell": 3}}, "HSE06-D3(BJ) against r²SCAN+rVV10": {"on_each_member's_sign": {"agree": 6, "disagree": 0}, "on_each_pair's_order": {"agree": 12, "disagree": 0, "too_close_to_tell": 3}, "mean_difference": 0.09, "mean_absolute_difference_as_percent_of_the_mean_size": 15.3, "mean_absolute_difference_in_changes_between_members_as_percent_of_their_mean_size": 25.7}, "rev-vdW-DF2 against r²SCAN+rVV10": {"on_each_member's_sign": {"agree": 6, "disagree": 0}, "on_each_pair's_order": {"agree": 12, "disagree": 0, "too_close_to_tell": 3}, "mean_difference": 0.26, "mean_absolute_difference_as_percent_of_the_mean_size": 44.2, "mean_absolute_difference_in_changes_between_members_as_percent_of_their_mean_size": 24.4}, "ωB97M-V against r²SCAN+rVV10": {"on_each_member's_sign": {"agree": 6, "disagree": 0}, "on_each_pair's_order": {"agree": 13, "disagree": 0, "too_close_to_tell": 2}, "mean_difference": 0.025, "mean_absolute_difference_as_percent_of_the_mean_size": 4.2, "mean_absolute_difference_in_changes_between_members_as_percent_of_their_mean_size": 17.0}, "RPBE against r²SCAN+rVV10": {"on_each_member's_sign": {"agree": 0, "disagree": 6}, "on_each_pair's_order": {"agree": 11, "disagree": 1, "too_close_to_tell": 3}, "mean_difference": 1.45, "mean_absolute_difference_as_percent_of_the_mean_size": 246.5, "mean_absolute_difference_in_changes_between_members_as_percent_of_their_mean_size": 65.6}}}, {"quantity": "the adsorption energy, in eV", "methods_and_checks": ["A model of a step in thermal atomic layer etching. Materials and reagents are varied systematically, so this pair needn't be a known or workable etch. A star marks what is bound to the surface. Each gas is the one written molecule, though some would condense or form dimers, as those of Al and Ga do strongly. Plane-wave PAW DFT on slabs in the DFT code, with no zero-point terms. A learned potential proposed the structures, r²SCAN+rVV10 converged them, and any other method is a single point on those. This sort missed our check against the temperatures at which chlorosilanes begin to exchange Cl for F on fluoride powders, which tests only an order. Over 14 cases, the path's highest point over the free reagent in r²SCAN+rVV10 put 16 of 22 like pairs (73%) in the measured order, where the mark was 75% and chance gives 50%. No other reagent or sort of surface was tested. Si(CH₃)₄, which doesn't react, lay above SiCl₄ on 5 of the 5 fluorides that have both values, where the mark was 5 of 6. No single step's measured barrier was found. RPBE has no dispersion term, so can put a state that dispersion binds, as it does a large adsorbed molecule, far too high. The methods' agreement is therefore also counted without it. A search with twice the effort and another seed led DFT to a highest saddle or a product over 0.1 eV lower in 8 of 28 repeated cases (by up to 1.19 eV), and to another sort of outcome in 3. On bare oxides alone, it found a lower one in 4 of 7. "], "members": [{"member": "SiCl(CH₃)₃", "note": "F* + SiCl(CH₃)₃ → Cl* + SiF(CH₃)₃. Once the gas had left, the ligand moved to another atom. It's on the prepared surface, which can rebuild to a lower form. Its own record lists a doubt.", "r²SCAN+rVV10": -1.06, "HSE06-D3(BJ)": -0.99, "rev-vdW-DF2": -0.83, "RPBE": 0.21, "ωB97M-V": -1.03}, {"member": "SiCl₂(CH₃)₂", "note": "F* + SiCl₂(CH₃)₂ → Cl* + SiFCl(CH₃)₂. Once the gas had left, the ligand moved to another atom. It's on the prepared surface, which can rebuild to a lower form. Its own record lists a doubt.", "r²SCAN+rVV10": -0.97, "HSE06-D3(BJ)": -0.91, "rev-vdW-DF2": -0.74, "RPBE": 0.28, "ωB97M-V": -0.94}, {"member": "SiCl₄", "note": "F* + SiCl₄ → Cl* + SiFCl₃. The gas is bound as an adduct, by its Si to the surface's F. Once the gas had left, the ligand moved to another atom. It's on the prepared surface, which can rebuild to a lower form. Its own record lists a doubt.", "r²SCAN+rVV10": -0.78, "HSE06-D3(BJ)": -0.72, "rev-vdW-DF2": -0.51, "RPBE": 0.68, "ωB97M-V": -0.73}, {"member": "SiF₃Cl", "note": "F* + SiF₃Cl → Cl* + SiF₄. The gas is bound as an adduct, by its Si to the surface's F. Once the gas had left, the ligand moved to another atom. It's on the prepared surface, which can rebuild to a lower form. Its own record lists a doubt.", "r²SCAN+rVV10": -0.94, "HSE06-D3(BJ)": -0.78, "rev-vdW-DF2": -0.57, "RPBE": 0.44, "ωB97M-V": -0.87}, {"member": "SiHCl(CH₃)₂", "note": "F* + SiHCl(CH₃)₂ → Cl* + SiHF(CH₃)₂. Once the gas had left, the ligand moved to another atom. It's on the prepared surface, which can rebuild to a lower form. Its own record lists a doubt.", "r²SCAN+rVV10": -1.08, "HSE06-D3(BJ)": -1.06, "rev-vdW-DF2": -0.89, "RPBE": 0.1, "ωB97M-V": -1.07}, {"member": "SiH₂Cl₂", "note": "F* + SiH₂Cl₂ → Cl* + SiH₂FCl. The gas is bound as an adduct, by its Si to the surface's F. Once the gas had left, the ligand moved to another atom. It's on the prepared surface, which can rebuild to a lower form. Its own record lists a doubt.", "r²SCAN+rVV10": -0.88, "HSE06-D3(BJ)": -0.8, "rev-vdW-DF2": -0.59, "RPBE": 0.58, "ωB97M-V": -0.82}], "agreement": {"margin": 0.03, "all methods but RPBE": {"on_each_member's_sign": {"agree": 6, "disagree": 0}, "on_each_pair's_order": {"agree": 12, "disagree": 0, "too_close_to_tell": 3}}, "all methods": {"on_each_member's_sign": {"agree": 0, "disagree": 6}, "on_each_pair's_order": {"agree": 12, "disagree": 0, "too_close_to_tell": 3}}, "HSE06-D3(BJ) against r²SCAN+rVV10": {"on_each_member's_sign": {"agree": 6, "disagree": 0}, "on_each_pair's_order": {"agree": 12, "disagree": 0, "too_close_to_tell": 3}, "mean_difference": 0.075, "mean_absolute_difference_as_percent_of_the_mean_size": 7.9, "mean_absolute_difference_in_changes_between_members_as_percent_of_their_mean_size": 37.2}, "rev-vdW-DF2 against r²SCAN+rVV10": {"on_each_member's_sign": {"agree": 6, "disagree": 0}, "on_each_pair's_order": {"agree": 12, "disagree": 0, "too_close_to_tell": 3}, "mean_difference": 0.263, "mean_absolute_difference_as_percent_of_the_mean_size": 27.7, "mean_absolute_difference_in_changes_between_members_as_percent_of_their_mean_size": 54.1}, "ωB97M-V against r²SCAN+rVV10": {"on_each_member's_sign": {"agree": 6, "disagree": 0}, "on_each_pair's_order": {"agree": 13, "disagree": 0, "too_close_to_tell": 2}, "mean_difference": 0.0417, "mean_absolute_difference_as_percent_of_the_mean_size": 4.4, "mean_absolute_difference_in_changes_between_members_as_percent_of_their_mean_size": 19.8}, "RPBE against r²SCAN+rVV10": {"on_each_member's_sign": {"agree": 0, "disagree": 6}, "on_each_pair's_order": {"agree": 13, "disagree": 0, "too_close_to_tell": 2}, "mean_difference": 1.33, "mean_absolute_difference_as_percent_of_the_mean_size": 140.1, "mean_absolute_difference_in_changes_between_members_as_percent_of_their_mean_size": 103.4}}}, {"quantity": "the reaction energy, in eV", "methods_and_checks": ["A model of a step in thermal atomic layer etching. Materials and reagents are varied systematically, so this pair needn't be a known or workable etch. A star marks what is bound to the surface. Each gas is the one written molecule, though some would condense or form dimers, as those of Al and Ga do strongly. Plane-wave PAW DFT on slabs in the DFT code, with no zero-point terms. A learned potential proposed the structures, r²SCAN+rVV10 converged them, and any other method is a single point on those. This sort missed our check against the temperatures at which chlorosilanes begin to exchange Cl for F on fluoride powders, which tests only an order. Over 14 cases, the path's highest point over the free reagent in r²SCAN+rVV10 put 16 of 22 like pairs (73%) in the measured order, where the mark was 75% and chance gives 50%. No other reagent or sort of surface was tested. Si(CH₃)₄, which doesn't react, lay above SiCl₄ on 5 of the 5 fluorides that have both values, where the mark was 5 of 6. No single step's measured barrier was found. RPBE has no dispersion term, so can put a state that dispersion binds, as it does a large adsorbed molecule, far too high. The methods' agreement is therefore also counted without it. A search with twice the effort and another seed led DFT to a highest saddle or a product over 0.1 eV lower in 8 of 28 repeated cases (by up to 1.19 eV), and to another sort of outcome in 3. On bare oxides alone, it found a lower one in 4 of 7. "], "members": [{"member": "SiCl(CH₃)₃", "note": "F* + SiCl(CH₃)₃ → Cl* + SiF(CH₃)₃. It's on the prepared surface, which can rebuild to a lower form. The surface after is in the lowest form that was found with the ligand on that atom, and not the path's own. Its own record lists a doubt.", "r²SCAN+rVV10": -0.78, "rev-vdW-DF2": -0.74, "RPBE": -0.56, "HSE06-D3(BJ)": -0.83, "ωB97M-V": -0.77}, {"member": "SiCl₂(CH₃)₂", "note": "F* + SiCl₂(CH₃)₂ → Cl* + SiFCl(CH₃)₂. It's on the prepared surface, which can rebuild to a lower form. The surface after is in the lowest form that was found with the ligand on that atom, and not the path's own. Its own record lists a doubt.", "r²SCAN+rVV10": -0.86, "rev-vdW-DF2": -0.81, "RPBE": -0.63, "HSE06-D3(BJ)": -0.9, "ωB97M-V": -0.84}, {"member": "SiCl₄", "note": "F* + SiCl₄ → Cl* + SiFCl₃. It's on the prepared surface, which can rebuild to a lower form. The surface after is in the lowest form that was found with the ligand on that atom, and not the path's own. Its own record lists a doubt.", "r²SCAN+rVV10": -0.93, "rev-vdW-DF2": -0.86, "RPBE": -0.68, "HSE06-D3(BJ)": -0.97, "ωB97M-V": -0.91}, {"member": "SiF₃Cl", "note": "F* + SiF₃Cl → Cl* + SiF₄. It's on the prepared surface, which can rebuild to a lower form. The surface after is in the lowest form that was found with the ligand on that atom, and not the path's own. Its own record lists a doubt.", "r²SCAN+rVV10": -0.94, "rev-vdW-DF2": -0.9, "RPBE": -0.69, "HSE06-D3(BJ)": -1.02, "ωB97M-V": -0.93}, {"member": "SiHCl(CH₃)₂", "note": "F* + SiHCl(CH₃)₂ → Cl* + SiHF(CH₃)₂. It's on the prepared surface, which can rebuild to a lower form. The surface after is in the lowest form that was found with the ligand on that atom, and not the path's own. Its own record lists a doubt.", "r²SCAN+rVV10": -0.78, "rev-vdW-DF2": -0.75, "RPBE": -0.55, "HSE06-D3(BJ)": -0.83, "ωB97M-V": -0.77}, {"member": "SiH₂Cl₂", "note": "F* + SiH₂Cl₂ → Cl* + SiH₂FCl. It's on the prepared surface, which can rebuild to a lower form. The surface after is in the lowest form that was found with the ligand on that atom, and not the path's own. Its own record lists a doubt.", "r²SCAN+rVV10": -0.84, "rev-vdW-DF2": -0.8, "RPBE": -0.6, "HSE06-D3(BJ)": -0.89, "ωB97M-V": -0.83}], "agreement": {"margin": 0.03, "all methods but RPBE": {"on_each_member's_sign": {"agree": 6, "disagree": 0}, "on_each_pair's_order": {"agree": 12, "disagree": 0, "too_close_to_tell": 3}}, "all methods": {"on_each_member's_sign": {"agree": 6, "disagree": 0}, "on_each_pair's_order": {"agree": 12, "disagree": 0, "too_close_to_tell": 3}}, "rev-vdW-DF2 against r²SCAN+rVV10": {"on_each_member's_sign": {"agree": 6, "disagree": 0}, "on_each_pair's_order": {"agree": 12, "disagree": 0, "too_close_to_tell": 3}, "mean_difference": 0.045, "mean_absolute_difference_as_percent_of_the_mean_size": 5.3, "mean_absolute_difference_in_changes_between_members_as_percent_of_their_mean_size": 18.1}, "HSE06-D3(BJ) against r²SCAN+rVV10": {"on_each_member's_sign": {"agree": 6, "disagree": 0}, "on_each_pair's_order": {"agree": 12, "disagree": 0, "too_close_to_tell": 3}, "mean_difference": -0.0517, "mean_absolute_difference_as_percent_of_the_mean_size": 6.0, "mean_absolute_difference_in_changes_between_members_as_percent_of_their_mean_size": 18.1}, "ωB97M-V against r²SCAN+rVV10": {"on_each_member's_sign": {"agree": 6, "disagree": 0}, "on_each_pair's_order": {"agree": 12, "disagree": 0, "too_close_to_tell": 3}, "mean_difference": 0.0133, "mean_absolute_difference_as_percent_of_the_mean_size": 1.6, "mean_absolute_difference_in_changes_between_members_as_percent_of_their_mean_size": 6.3}, "RPBE against r²SCAN+rVV10": {"on_each_member's_sign": {"agree": 6, "disagree": 0}, "on_each_pair's_order": {"agree": 12, "disagree": 0, "too_close_to_tell": 3}, "mean_difference": 0.237, "mean_absolute_difference_as_percent_of_the_mean_size": 27.7, "mean_absolute_difference_in_changes_between_members_as_percent_of_their_mean_size": 17.3}}}]}